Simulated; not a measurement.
{"formula": "Ni2TeS", "space_group": "I-42d", "property": "band gap", "method": {"name": "HSE06, without phonons or spin–orbit coupling", "program": "dft", "known_error": "In our tests HSE06 closed several narrow gaps, of up to 0.3 eV, and an optical one of 0.75 eV. A zero can also be false where the real crystal has a lower symmetry."}, "notes": ["The calculation keeps the crystal's symmetry, so it could miss a gap that needs orbitals or charges to order, or atoms to pair."], "structure": {"cell": {"a": 4.813, "c": 12.436}, "sites": [["Ni", "8d", 0.3353, 0.25, 0.125], ["Te", "4a", 0, 0, 0], ["S", "4b", 0, 0, 0.5]], "relaxed_in": "r²SCAN", "starting_structure": "a calculated one from the Alexandria database"}, "values": {"band_gap_eV": 0.0, "band_gap_with_spin_orbit_eV": null}, "ground_state": {"method": "r²SCAN", "program": "dft", "energy_above_hull_meV_per_atom": 97, "band_gap_eV": 0.0, "band_gap_with_spin_orbit_eV": 0.0, "magnetic_order": "none"}, "notes_on_the_results": {"notes": ["HSE06 with spin–orbit coupling wasn't run, since so plain a metal would have no gap with it either."]}, "run_times": {"this_property": ["HSE06 single point with band energies (8 atoms, 147 k-points, bands at 11 k-points): 32 s on 16 vCPUs (Intel Xeon).", "HSE06 single point (8 atoms, 147 k-points): 39 s on 16 vCPUs (Intel Xeon).", "Together these used 19 vCPU-minutes."]}}